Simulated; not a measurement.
{"formula": "RbScGa2Cl6", "space_group": "R3", "property": "relaxed structure and formation energy", "method": {"name": "r²SCAN+rVV10", "program": "dft"}, "notes": ["A learned potential took the relaxation's first steps, and DFT finished it. No distortion of lower symmetry was looked for, except any that an order of spins or orbitals brings, so the crystal may be unstable against one.", "The hull is built from a list of measured and predicted phases of these elements, in the same method. Most of those were relaxed by a learned potential and then loosely by DFT, which in a few left the potential's cell as it was.", "In our tests the cohesive energies of 22 transition metals missed by 0.4 eV per atom on average, and a compound carries its elements' errors in proportion.", "A label such as Ga1 counts that element's sites, in the structure's order.", "Our list of phases has no other structure of this formula, so none was compared.", "The gap of a halide in r²SCAN+rVV10 is typically 25 to 35% too narrow, by our tests."], "structure": {"cell": {"a": 7.464, "c": 18.287}, "sites": [["Rb", "3a", 0, 0, 0], ["Sc", "3a", 0, 0, 0.4822], ["Ga", "3a", 0, 0, 0.2774], ["Ga", "3a", 0, 0, 0.7913], ["Cl", "9b", 0.0304, 0.2928, 0.5541], ["Cl", "9b", 0.0286, 0.7528, 0.3937]], "relaxed_in": "r²SCAN+rVV10", "before_relaxation": {"source": "a calculated one from the Alexandria database", "space_group": "R3", "cell": {"a": 7.463, "c": 19.69}, "sites": [["Rb", "3a", 0, 0, 0], ["Sc", "3a", 0, 0, 0.4882], ["Ga", "3a", 0, 0, 0.2952], ["Ga", "3a", 0, 0, 0.8018], ["Cl", "9b", 0.0148, 0.2888, 0.5553], ["Cl", "9b", 0.0238, 0.747, 0.4054]]}}, "values": {"formation_energy_eV_per_atom": -1.748, "energy_above_hull_meV_per_atom": 143, "cohesive_energy_eV_per_atom": 3.65, "band_gap_eV": 3.11, "gap_is_direct": false, "least_direct_gap_eV": 3.12, "density_g_per_cm3": 2.72, "volume_Å3_per_atom": 29.41, "magnetic_order": "none", "dimensions_of_bonding": 3, "is_polar": true, "nearest_neighbours_Å": {"Sc–Cl": 2.46, "Ga–Cl": 2.89, "Rb–Cl": 3.14}, "neighbours": {"Rb": "6 Cl (3 at 3.14 and 3 at 3.29 Å) [RbCl₆ octahedron, angles 80 to 108°]", "Sc": "6 Cl (3 at 2.46 and 3 at 2.54 Å) [ScCl₆ octahedron, angles 84 to 97°]", "Ga1": "6 Cl (3 at 2.89 and 3 at 3.06 Å)", "Ga2": "6 Cl (3 at 2.90 and 3 at 3.11 Å)", "Cl1": "1 Sc at 2.46 Å, 2 Ga at 3.06 and 3.11 Å and 1 Rb at 3.29 Å", "Cl2": "1 Sc at 2.54 Å, 2 Ga at 2.89 and 2.90 Å and 1 Rb at 3.14 Å"}, "shortest_distances_of_other_pairs_Å": {"Sc–Ga": 3.75, "Rb–Ga": 3.82}, "lowest_mixture_of_other_formulas": [{"formula": "RbGaCl4", "space_group": "Pnma", "share_of_atoms": 0.4, "formation_energy_eV_per_atom": -1.806, "structure_is_from": "the Materials Project"}, {"formula": "ScCl3", "space_group": "R-3", "share_of_atoms": 0.311, "formation_energy_eV_per_atom": -2.51, "structure_is_from": "the Materials Project"}, {"formula": "Rb3Sc2Cl9", "space_group": "R-3c", "share_of_atoms": 0.156, "formation_energy_eV_per_atom": -2.495, "structure_is_by_analogy": true}, {"formula": "Ga", "share_of_atoms": 0.133}], "energy_above_that_mixture_meV_per_atom": 143}, "notes_on_the_results": {"notes": ["Through its 6 Cl, Sc shares a face with 1 Ga, edges with 3 Ga, and corners with 3 Ga. Through its 6 Cl, Ga1 shares a face with 1 Sc, and corners with 3 Sc and 6 Ga (Ga–Cl–Ga 113 to 139°). Through its 6 Cl, Ga2 shares edges with 3 Sc, and corners with 6 Ga (Ga–Cl–Ga 113 to 139°). That count leaves out Rb.", "The formation energy is relative to bcc Rb, hcp Sc (ferromagnetic in r²SCAN+rVV10, unlike the real metal; the moments lower that metal by about 40 meV per Sc atom), α-Ga and Cl₂ molecules.", "No moments survive from a start with parallel spins.", "The band gap is indirect, from Γ to the zone-boundary point k = (0.5, 0, 0.5). The least direct gap lies at a point near k = (0, 0, 0.17). Here k is in the reciprocal axes of the conventional cell."], "on_the_method": {"known_error": "On compounds with a large volume per atom in our tests, it missed measured formation enthalpies by 0.06 eV per atom and volumes by 1.7% on average. Its competing phases and elements may have used any of our builds. Put on one zero, their energies agreed within 0.13 meV per atom in nine of ten, but about one magnetic run in fifty ended in another state."}}, "run_times": {"relaxation_and_ground_state": ["The learned potential PET-MAD, first guess at the structure, which DFT may not use (10 atoms): 11 s on 4 vCPUs (AMD EPYC).", "r²SCAN+rVV10 single point (10 atoms, 3×3×3 k-mesh, spin-polarised): 19 s on 4 vCPUs (Intel Xeon).", "r²SCAN+rVV10 relaxation (10 atoms, 3×3×3 k-mesh, 9 steps): 30 s on 4 vCPUs (Intel Xeon).", "r²SCAN+rVV10 relaxation (10 atoms, 5×5×5 k-mesh, 2 steps): 9 s on 16 vCPUs (Intel Xeon).", "r²SCAN+rVV10 single point with band energies, 2 runs (10 atoms, 3×3×3 k-mesh): 10 s (bands at 10 k-points) and 28 s (bands at 41 k-points) on 4 vCPUs (Intel Xeon).", "Together these used 8.9 vCPU-minutes."]}}